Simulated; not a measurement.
{"film": "Pt", "face": "Pt(111)", "precursor": "Pt(CH3)3Cp", "co_reactants": ["H2O"], "abbreviations": {"CpH": "cyclopentadiene, C5H6", "Cp": "cyclopentadienyl, C5H5"}, "about": "A calculated cycle of thermal atomic layer deposition (ALD), in growth on one face of the film itself, so it says nothing of nucleation on another material. Its values are calculated, and use a measurement only where they say so. The precursor and the process may never have been tried, and volatility wasn't calculated. * marks an adsorbed species, (g) a gas and (s) a solid. Formulas show which atoms are joined, and no multiple bonds.", "caveat": "In rev-vdW-DF2's tests of this slab with Cl, CO and an adatom, a finer k-mesh than the energies' moved an energy of adsorption by up to 0.02 eV (1.5%), a wider cell (where the site was the same) by 0.03 eV (1.7%), and more held layers by 0.04 eV (2.7%), where the percentages are of those energies' mean size.", "series": ["Thermal ALD on Pt(111) with H2O, in which the metal's precursor changes", "Thermal ALD on Pt(111) from Pt(CH3)3Cp, in which the co-reactant changes", "Thermal ALD from Pt(CH3)3Cp and H2O, in which the film or its face changes"], "conditions": "Pt(CH3)3Cp at 10 Pa for 2 s, then H2O at 100 Pa for 10 s, each followed by 5 s in vacuum.", "method": {"slab": "The slab was cut from the crystal at rev-vdW-DF2's lattice (a = 3.954 Å), and is 6.8 Å thick, with its lowest 50% of atoms held.", "dft": "Plane-wave PAW DFT in our DFT code. Each adsorbed fragment and each step was calculated alone on a slab about 11 to 14 Å wide. Learned potentials proposed poses and paths, and rev-vdW-DF2 gave the structures and the adsorbates' harmonic vibrations. r²SCAN+rVV10, optB88-vdW and RPBE are single points on those. optB88-vdW is close kin to rev-vdW-DF2, so their agreement shows little. RPBE has no dispersion, and can leave a molecule unbound on those structures, which acts as a false barrier to its landing, so its kinetics means little for bulky precursors.", "network": "The steps were listed by rule: the loss of each ligand, the scissions of small fragments, chosen transfers of H and of ligands, and the ways to volatile products. A step outside that list may be faster. A metal complex or silane that any of our cycles doses is taken only in the pose in which it lands, even where a step makes it on the face. Some have a form that is lower by 0.2 to about 2 eV, so such a step can be far too slow. A larger ligand breaks down only by the one or two routes that a rough search with the learned potential PET-MAD found easiest, and takes H in one order. That choice matters: for one Ru precursor, adding other cycles' carbon fragments cut the growth 7 to 600 times, and the precursor's own deposition thousands of times.", "rates": "Harmonic transition-state theory, on the adsorbates' own modes less a saddle's lowest, with those under 50 cm⁻¹ raised to that, and ideal gases with their full entropy. There's no tunnelling, and equivalent paths count once. Diffusion and a molecule's landing in its adsorbed state are assumed to have no barrier. An atom joins or leaves a solid, with no barrier, as a bare adatom. On a flat face a lone one usually lies well above the solid, so the last ligand may leave more easily at a real step or island. A metal atom can also do so with one of the face's O, as at a kink, and in a further run with one halogen. Either can give etching, which may or may not be real. Where DFT's layers of a compound film's own elements, or of Al or Zn, gather into islands, atoms also pass straight between those and the solids, which can speed etching as well as growth, though a step's values are a lone adatom's. Other atoms first have to leave theirs.", "simulation": "Our own mean-field rate equations, with 15 sites a nm² and nothing fitted to measurements, ran from the clean face for up to 100 cycles. Residues can go on building up for thousands, so even a growth that isn't marked as still changing may later fall, or stop. By-products never return, one with a metal, Si or B but no C or H leaves no faster than its vapour pressure in that functional allows (where it isn't also a reactant, and the calculated solids and 100 Pa of O2 can make it up; RPBE's is often many powers of ten above the others', and can give false etching), and the face keeps its structure. In a cycle, residues stay on top and block the face, and a solid that their chemical potentials favour is only noted. The precursor was also run by itself, on the steps that all its cycles on this face share, and once more with its metal's carbides, nitrides, oxides and phosphides free to grow and one atomic layer of the film within reach. Any carbon of its own can also become graphite, with no barrier, in a third such run, and in no other. In those three its own O, and its N except on a nitride, are crowded as its other fragments are. No other solid has a surface of its own, so the model can miss the growth of an oxide that ends a real window. The cycles ended sooner only where they repeated exactly, or were very slow to integrate. Any others are marked as still changing if their deposit varied by over 5% plus 0.005 atoms a nm² in the last 30, unless they swing. A swing's mean can depend on the time steps. Bare foreign adatoms that are under 1e-20 a site name no solid, unless the face also holds islands of them, or bare carbon chains.", "crowding": "A fragment's binding weakens as in DFT's layers of it, or of one with the same two or more atoms other than H, and steeply beyond the densest, which a small cell can make too sharp for a large ligand. Any other, and NH3, is raised by the layer's spreading pressure times its van der Waals footprint, and if it's volatile by at most its binding. Any attraction in DFT's layers is left out, unless single atoms gather into islands. A gas with a calculated vapour pressure counts as volatile above 1e-4 Pa, a sharp switch that can itself start or stop the growth. Only this cycle's own layers lend their curves, so another cycle on this face may crowd the same fragment differently. A molecule that may lie on top of the layer takes almost no room, so one that evaporates slowly can pile up past a layer. A metal complex's saddle is raised as its reactants are, and any other by the mean of its two sides. There are no hydrogen bonds between unlike species, so NH3 and H2O are hindered too much. In 5678 of our rev-vdW-DF2 calculations of a fragment or a saddle in a layer of another, made after this rule was chosen, the mean rise was 0.52 eV, and 0.80 eV by this rule, whose mean error was 0.50 eV (77% of the rises' mean size). 40% of those layers were of O, CO, Cl or F, and 75% on pure metals. A full layer can jam, since a step's products need their whole size in it, which can give a false lack of growth. Growth can be very sensitive to those sizes: making one residue 7% smaller cut one cycle's a hundredfold, and giving fragments that differ only in H their own sizes, in place of one, moved some onsets by over 200 K, in several functionals alike. The model also assumes that H crowds only H, that bare metal atoms crowd only each other, that a co-reactant's own O, N, halogen, Si, B, Al or Zn species crowd only each other (but for O beside a halide or oxide precursor), and that all the rest crowd each other. In DFT's layers those groups do crowd each other. The assumption stands in for a real layer's defects and for reactions on top of it, so the groups' amounts can add up to more than a real face holds. One further run has a single group. Where a layer was calculated in two cells, and its lone fragment binds more strongly in the wider one than in the narrower, that gain is left out, as is any smaller repulsion."}, "checks_against_measurements": ["This model missed our pass mark against published processes (70% of each outcome right, and temperatures within 50 K, better than guessing their median and 75% in order). So did an earlier version, whose cases guided its changes. It ran at its own doses, on flat faces, and is fitted to no case, but wasn't built blind to any. Growth counted, self-limited or not, at any temperature that the paper tried, unless one foreign solid stayed favoured. The figures are rev-vdW-DF2's. Its new cases are too few for a pass. Of 6 processes that grew the metal, it grew it in 3, but all of those are just old cases with one more dose. In 6 that grew an oxide or a nitride, it grew no metal, but nothing else either. For 7 precursors, its temperatures of decomposition were a mean 219 K from the published ones (42% of the absolute temperature; +162 K with its sign), or 120 K (23%; +40 K) if their carbon can become graphite, against 85 K for guessing their median. Many of the published ones are only upper bounds, and one is disputed. On the old cases, which are no test of the changes, it grew the metal in 19 of the 24 that did (RPBE in 4, and rev-vdW-DF2 in 2 if every adsorbate crowds every other), and wrongly in 3 of the 11 that didn't. It was off by 78 K (16%; +58 K) in 18 lowest reported temperatures of growth, against 47 K for guessing, and by 267 K (50%; +255 K) in 8 of decomposition, or 126 K (24%; +37 K) with graphite, against 86 K. Temperatures outside 50 to 650 °C count as those ends, and without graphite 9 of the 15 precursors didn't decompose below 650 °C. Most of the processes that grew the metal burn the ligands of Ru, Rh or Ir, and none confirms the model's growth from a chloride, or of a silicide or an aluminide.", "The model also missed our pass mark on published processes for Co, Cu, Ni, Pt, W and four nitrides, with no silicide or aluminide among them. They were listed beforehand, but the model was then changed after runs on closely related cycles, and a few weren't calculated. In rev-vdW-DF2 it grew the metal in 13 of 15 that did (7 if every adsorbate crowds every other, and 4 in RPBE), though two of those were only a Cu precursor's own decomposition. The count stayed at 13 until more of nitrogen's steps were added, which made it 14, but that came after these results had been seen, so the gain is no test. It grew the metal in just 2 of 12 more that had been set aside as poorer tests. It grew a conducting nitride in 2 of 10 that did, and only from 450 °C. Of 28 that gave an oxide, another nitride or nothing, it wrongly grew the conductor in 11 (4 with that crowding), and nothing in 14. With O₂ or O₃ as the only co-reactant, all 12 processes of Co, Cu, Ni and W really gave oxides, but it gave the metal in 7. It was off by a mean 122 K (23% of the absolute temperature; +89 K with its sign) in 11 lowest reported temperatures of growth, most of all on the nitrides, against 79 K for guessing their median. In 11 temperatures of decomposition, many only bounds and none on Cu or Ni, it was off by 264 K (51%; +264 K), or 135 K (26%; +84 K) with graphite, against 66 K. Those figures count as 650 °C the 2 that didn't grow below that, and the 7 that didn't decompose (1 with graphite).", "Against the tabulated enthalpies of 26 whole reactions of 12 precursors (halides, carbonyls and RuO₄), for each molecule of precursor, the mean absolute error was 1.57 eV (47% of the mean size) in rev-vdW-DF2, 1.59 (47%) in r²SCAN+rVV10, 1.94 (57%) in optB88-vdW and 1.76 (52%) in RPBE. Every one was too far uphill in every method, so the methods' spread doesn't show this error. VASP repeated three of them in all but RPBE, and was a further 0.05 to 0.36 eV uphill (2% to 13% of the error). In rev-vdW-DF2, 93 differences between them of over 0.3 eV (5.1 on average) were 15% off, and 95% had the right sign. So rev-vdW-DF2 missed our pass mark (0.5 eV and 15%). For 3 that burn two precursors' ligands, the mean absolute error was 5.53 eV (8.9% of the mean size) in rev-vdW-DF2, 4.46 (7.1%) in r²SCAN+rVV10, 5.67 (9.1%) in optB88-vdW and 4.88 (7.8%) in RPBE. So rev-vdW-DF2 missed our pass mark (the same).", "Against 15 barriers of small molecules on Ru, Rh, Ir and NiAl, derived from measurements (three are those of functionals that match molecular beams, one of them RPBE), the mean absolute error was 0.41 eV (46% of the mean size) in rev-vdW-DF2, 0.50 (55%) in r²SCAN+rVV10, 0.35 (39%) in optB88-vdW and 0.16 (18%) in RPBE. On average rev-vdW-DF2 put the 7 from the gas 0.56 eV (77%) too low, the 5 splittings on the surface 0.29 eV (31%) too low and the 3 recombinations 0.28 eV (22%) too high. In rev-vdW-DF2, 29 differences between them of over 0.2 eV (0.87 on average) were 58% off, and 86% had the right sign. So rev-vdW-DF2 missed our pass mark (0.2 eV and 25%, with differences under 50% off and 85% right in sign). RPBE met it. Trends between faces are barely tested. No measured case had a halogen, a precursor or a large ligand, or was on Mo or a silicide.", "Against 9 binding energies of H, O and small molecules on Ru, Rh and Ir, derived from measurements, the mean absolute error was 0.33 eV (29% of the mean size) in rev-vdW-DF2, 0.49 (43%) in r²SCAN+rVV10, 0.33 (29%) in optB88-vdW and 0.29 (25%) in RPBE. In rev-vdW-DF2, all of them were too strong. RPBE's error is mostly that of NH₃ and two alkanes, which it binds too weakly or not at all. In rev-vdW-DF2, 7 differences between them of over 0.2 eV (0.61 on average) were 25% off, and 100% had the right sign. So rev-vdW-DF2 missed our pass mark (0.2 eV and 25%, with differences under 50% off and 85% right in sign). Trends between faces are barely tested. No measured case had a halogen, a precursor or a large ligand, or was on Mo or a compound."], "this_network": {"fragments": 71, "steps": {"with a saddle": 100, "with no saddle on their lowest proposed path": 4, "with an estimated top": 3, "left out for want of a value": 1}, "layers": 12, "left_out": ["CH3OH* → CH3* + OH*"]}, "how_steps_are_given": "Each functional's list is the reaction energy and the barrier (electronic, in eV), and log10 of the rate constant per second at 200, 300 and 400 °C. All are for the bare face, and count from reactants that lie apart, so crowding changes them. A rate is the constant times each reactant's coverage, and a landing's is for one site at its dose's pressure. The bonds and the prefactor are rev-vdW-DF2's, and the prefactor goes with the electronic barrier at 300 °C. The lists of fastest steps rank only scissions, chosen transfers and desorption, and not additions or most other reverse steps, which may be faster.", "cycle": {"simulation": "rev-vdW-DF2's at 400 °C", "outcome": "self-limited growth, with solid C favoured", "its last cycle's balance for each Pt atom, to two figures, without traces but with side reactions, which an endless supply of gas can make huge": "Pt(CH3)3Cp(g) + 10 H2O(g) → Pt(s) + 2.3 CO2(g) + 5.6 CO(g) + 17 H2(g)", "route": "One closed route along that cycle's net flows, for one unit of Pt. Others run beside it, so its net reaction needn't be the balance.", "net": {"reaction": "Pt(CH3)3Cp(g) + 8 H2O(g) → Pt(s) + 8 CO(g) + 15 H2(g)", "electronic energy, and free energy at 200, 300 and 400 °C with each gas at 1 bar, in eV": {"rev-vdW-DF2": [12.67, 1.14, -0.62, -2.41], "r²SCAN+rVV10": [14.3, 2.77, 1.01, -0.78], "optB88-vdW": [11.75, 0.22, -1.54, -3.33], "RPBE": [11.67, 0.13, -1.63, -3.41]}, "agreement": "The functionals disagree on the sign at 300 °C, where they differ by up to 2.64 eV, or 220% of its mean size.", "by_other_methods": {"about": "Enthalpy at 298 K, partly from measurement. The gases and the solid's free atoms are in each method, in Gaussians, with rev-vdW-DF2's vibrations. The atoms condense by their elements' measured enthalpies of sublimation (CRC Handbook, 2000), and a compound forms from its elements in rev-vdW-DF2. It has no spin–orbit coupling, whose lowering of a heavy atom would put deposition further downhill. No rate or simulation uses it. Against the tabulated enthalpies of 12 reductions of gaseous halides and oxides by H₂, the mean absolute error was 0.46 eV (20% of the mean size) in ωB97M-V, 0.55 (23%) in ωB97M(2) and 0.35 (15%) in CCSD(T). So ωB97M-V missed our pass mark (0.5 eV and 15%). On the 26 reactions by which the slabs' methods were checked, the mean absolute error was 0.72 eV (21% of the mean size) in ωB97M-V, 0.85 (25%) in ωB97M(2) and 0.32 (9.4%) in CCSD(T). On the 3 that burn ligands, the mean absolute error was 1.68 eV (2.7% of the mean size) in ωB97M-V, 1.68 (2.7%) in ωB97M(2) and 0.32 (2.1%) in CCSD(T) (on the 1 that gave a value). No scored case had Rh or Ir.", "enthalpy_at_25_°C_eV": {"CCSD(T)": 8.47, "ωB97M-V": 8.52, "ωB97M(2)": 8.74}}}, "doses": [{"dose": "Pt(CH3)3Cp", "sum": "Pt(CH3)3Cp(g) → Pt(s) + 2 CCHCHC* + 5 H2(g)", "steps": [{"step": "Pt(CH3)3Cp(g) → Pt(CH3)3(Cp)*", "rev-vdW-DF2": [-1.28, 0.0, 3.7, 3.6, 3.6], "r²SCAN+rVV10": [-1.66, 0.0, 3.7, 3.6, 3.6], "optB88-vdW": [-1.28, 0.0, 3.7, 3.6, 3.6], "RPBE": [0.25, 0.25, -4.5, -3.9, -3.4]}, {"step": "Pt(CH3)3(Cp)* → Pt(cyclo[CCHCHCHCH])(CH3)3* + H*", "rev-vdW-DF2": [-1.62, 0.56, 8.0, 8.9, 9.5], "r²SCAN+rVV10": [-1.93, 0.63, 7.3, 8.3, 9.0], "optB88-vdW": [-1.46, 0.52, 8.5, 9.3, 9.8], "RPBE": [-0.66, 0.57, 8.0, 8.8, 9.4], "bonds_at_the_saddle": "C–H 1.51 Å", "log10_prefactor": 13.8}, {"step": "Pt(cyclo[CCHCHCHCH])(CH3)3* → Pt(CH3)3* + cyclo[CCHCHCHCH]*", "rev-vdW-DF2": [-0.04, 0.33, 9.7, 10.3, 10.8], "r²SCAN+rVV10": [-0.11, 0.39, 9.1, 9.8, 10.4], "optB88-vdW": [-0.04, 0.21, 11.0, 11.4, 11.7], "RPBE": [-0.24, 0.08, 12.4, 12.5, 12.7], "bonds_at_the_saddle": "Pt–C 2.79 Å", "log10_prefactor": 13.3}, {"step": "cyclo[CCHCHCHCH]* → CHCHCHCHC*", "rev-vdW-DF2": [-0.52, 1.26, 0.5, 2.8, 4.4], "r²SCAN+rVV10": [-0.66, 1.33, -0.3, 2.1, 3.8], "optB88-vdW": [-0.46, 1.23, 0.7, 3.0, 4.5], "RPBE": [-0.45, 1.21, 1.0, 3.2, 4.7], "bonds_at_the_saddle": "C–C 2.04 Å", "log10_prefactor": 13.8}, {"step": "Pt(CH3)3* → Pt(CH3)2* + CH3*", "rev-vdW-DF2": [-0.18, 0.66, 6.1, 7.2, 8.0], "r²SCAN+rVV10": [-0.26, 0.62, 6.6, 7.6, 8.3], "optB88-vdW": [-0.16, 0.71, 5.6, 6.8, 7.7], "RPBE": [-0.17, 0.88, 3.8, 5.3, 6.4], "bonds_at_the_saddle": "Pt–C 2.17 Å", "log10_prefactor": 13.0}, {"step": "CHCHCHCHC* → CCHCHCHC* + H*", "rev-vdW-DF2": [-0.16, 0.6, 8.5, 9.4, 10.1], "r²SCAN+rVV10": [-0.11, 0.57, 8.8, 9.7, 10.3], "optB88-vdW": [-0.2, 0.63, 8.1, 9.1, 9.9], "RPBE": [-0.37, 0.58, 8.7, 9.6, 10.2], "bonds_at_the_saddle": "C–H 1.43 Å", "log10_prefactor": 14.7}, {"step": "CCHCHCHC* → CHCHCHC* + C*", "rev-vdW-DF2": [1.64, -4.7, -1.7, 0.4], "r²SCAN+rVV10": [0.42, 1.47, -2.9, -0.3, 1.6], "optB88-vdW": [0.72, 1.75, -5.9, -2.7, -0.4], "RPBE": [0.83, 1.87, -7.1, -3.7, -1.3], "bonds_at_the_saddle": "C–C 2.22 Å", "log10_prefactor": 12.7}, {"step": "CHCHCHC* → CCHCHC* + H*", "rev-vdW-DF2": [-0.17, 0.46, 9.1, 9.7, 10.2], "r²SCAN+rVV10": [-0.39, 0.29, 10.9, 11.2, 11.5], "optB88-vdW": [0.06, 0.71, 6.5, 7.6, 8.4], "RPBE": [0.11, 0.77, 5.8, 7.1, 7.9], "bonds_at_the_saddle": "C–H 1.51 Å", "log10_prefactor": 13.8}, {"step": "Pt(CH3)2* → Pt(CH3)* + CH3*", "note": "Its lowest proposed path had no saddle. Any further barrier is the height of a pose on that path over the lowest one.", "rev-vdW-DF2": [-0.04, 0.41, 8.5, 9.1, 9.6], "r²SCAN+rVV10": [-0.14, 0.34, 9.2, 9.8, 10.2], "optB88-vdW": [-0.01, 0.45, 8.0, 8.8, 9.3], "RPBE": [0.06, 0.61, 6.4, 7.4, 8.2], "log10_prefactor": 12.8}, {"step": "Pt(CH3)* → Pt* + CH3*", "note": "Its lowest proposed path had no saddle. Any further barrier is the height of a pose on that path over the lowest one.", "rev-vdW-DF2": [0.22, 5.6, 6.7, 7.5], "r²SCAN+rVV10": [0.2, 5.6, 6.8, 7.6], "optB88-vdW": [0.18, 5.6, 6.8, 7.5], "RPBE": [0.38, 0.86, 3.3, 4.8, 5.9], "log10_prefactor": 12.4}, {"step": "CH3* → CH2* + H*", "times": "3", "rev-vdW-DF2": [0.09, 0.7, 5.6, 6.7, 7.5], "r²SCAN+rVV10": [-0.02, 0.63, 6.4, 7.3, 8.0], "optB88-vdW": [0.22, 0.83, 4.2, 5.6, 6.5], "RPBE": [0.28, 0.88, 3.7, 5.2, 6.2], "bonds_at_the_saddle": "C–H 1.54 Å", "log10_prefactor": 12.9}, {"step": "CH2* → CH* + H*", "times": "3", "rev-vdW-DF2": [-0.62, 0.18, 12.1, 12.3, 12.4], "r²SCAN+rVV10": [-0.77, 0.08, 13.0, 13.1, 13.1], "optB88-vdW": [-0.5, 0.28, 11.0, 11.3, 11.6], "RPBE": [-0.52, 0.27, 11.2, 11.5, 11.7], "bonds_at_the_saddle": "C–H 1.35 Å", "log10_prefactor": 13.9}, {"step": "CH* → C* + H*", "times": "2", "rev-vdW-DF2": [0.46, 1.2, 1.6, 3.6, 5.1], "r²SCAN+rVV10": [0.29, 1.1, 2.6, 4.5, 5.8], "optB88-vdW": [0.55, 1.3, 0.5, 2.8, 4.4], "RPBE": [0.61, 1.36, -0.1, 2.2, 3.9], "bonds_at_the_saddle": "C–H 1.54 Å", "log10_prefactor": 14.2}, {"step": "CH* + C* → CHC*", "rev-vdW-DF2": [0.85, 1.52, -3.2, -0.4, 1.6], "r²SCAN+rVV10": [1.0, 1.57, -3.8, -0.9, 1.2], "optB88-vdW": [0.84, 1.59, -4.0, -1.1, 1.0], "RPBE": [0.84, 1.65, -4.6, -1.5, 0.6], "bonds_at_the_saddle": "C–C 1.52 Å", "log10_prefactor": 13.0}, {"step": "CHC* + H* → C2H2*", "rev-vdW-DF2": [-0.66, 5.6, 6.9, 7.7], "r²SCAN+rVV10": [-0.5, 0.74, 4.6, 6.0, 7.0], "optB88-vdW": [-0.78, 0.61, 5.9, 7.1, 8.0], "RPBE": [-0.79, 0.6, 6.1, 7.2, 8.0], "bonds_at_the_saddle": "C–H 1.58 Å", "log10_prefactor": 12.5}, {"step": "C2H2* + C* → CHCHC*", "rev-vdW-DF2": [0.11, 1.41, -1.6, 1.0, 2.8], "r²SCAN+rVV10": [0.22, 1.59, -3.5, -0.6, 1.5], "optB88-vdW": [0.08, 1.36, -1.1, 1.4, 3.2], "RPBE": [0.05, 1.35, -0.9, 1.5, 3.3], "bonds_at_the_saddle": "C–C 2.11 Å", "log10_prefactor": 13.4}, {"step": "CHCHC* + C* → CCHCHC*", "rev-vdW-DF2": [-0.48, 1.35, -1.1, 1.4, 3.2], "r²SCAN+rVV10": [-0.31, 1.56, -3.3, -0.5, 1.5], "optB88-vdW": [-0.5, 1.33, -0.9, 1.5, 3.3], "RPBE": [-0.54, 1.31, -0.7, 1.7, 3.4], "bonds_at_the_saddle": "C–C 2.19 Å", "log10_prefactor": 13.3}, {"step": "2 H* → H2*, with no saddle by assumption", "times": "5", "note": "Many starts of H2* fell apart as they relaxed on the learned potential PET-MAD, so the simulation lets it split and rejoin with no saddle, beside any path that has one. DFT didn't test that.", "reaction_energy_eV": {"rev-vdW-DF2": 0.86, "r²SCAN+rVV10": 1.13, "optB88-vdW": 0.69, "RPBE": 0.65}}, {"step": "H2* → H2(g)", "times": "5", "rev-vdW-DF2": [0.06, 0.06, 11.6, 11.6, 11.5], "r²SCAN+rVV10": [0.08, 0.08, 11.4, 11.4, 11.3], "optB88-vdW": [0.07, 0.07, 11.5, 11.5, 11.4], "RPBE": [-0.04, 0.0, 12.7, 12.4, 12.3], "log10_prefactor": 12.1}, {"step": "Pt* → Pt(s)", "reaction_energy_eV": {"rev-vdW-DF2": -1.16, "r²SCAN+rVV10": -1.13, "optB88-vdW": -1.11, "RPBE": -1.03}}]}, {"dose": "H2O", "sum": "2 CCHCHC* + 8 H2O(g) → 8 CO(g) + 10 H2(g)", "steps": [{"step": "CCHCHC* → CHCHC* + C*", "times": "2", "rev-vdW-DF2": [0.48, 1.83, -5.7, -2.4, 0.0], "r²SCAN+rVV10": [0.31, 1.87, -6.2, -2.8, -0.3], "optB88-vdW": [0.5, 1.83, -5.7, -2.4, 0.0], "RPBE": [0.54, 1.85, -6.0, -2.6, -0.2], "bonds_at_the_saddle": "C–C 2.19 Å", "log10_prefactor": 13.7}, {"step": "CHCHC* → C2H2* + C*", "times": "2", "rev-vdW-DF2": [-0.11, 1.31, -0.1, 2.3, 3.9], "r²SCAN+rVV10": [-0.22, 1.37, -0.7, 1.8, 3.5], "optB88-vdW": [-0.08, 1.28, 0.2, 2.5, 4.1], "RPBE": [-0.05, 1.3, 0.0, 2.3, 4.0], "bonds_at_the_saddle": "C–C 2.11 Å", "log10_prefactor": 13.8}, {"step": "C2H2* → 2 CH*", "times": "2", "note": "Its lowest proposed path had no saddle. Any further barrier is the height of a pose on that path over the lowest one.", "rev-vdW-DF2": [-0.65, 0.93, 3.4, 5.0, 6.2], "r²SCAN+rVV10": [-0.79, 0.89, 3.8, 5.3, 6.5], "optB88-vdW": [-0.61, 0.97, 3.0, 4.7, 5.9], "RPBE": [-0.66, 0.95, 3.2, 4.8, 6.0], "log10_prefactor": 13.2}, {"step": "H2O(g) → H2O*", "times": "8", "rev-vdW-DF2": [-0.4, 0.0, 5.3, 5.2, 5.2], "r²SCAN+rVV10": [-0.54, 0.0, 5.3, 5.2, 5.2], "optB88-vdW": [-0.41, 0.0, 5.3, 5.2, 5.2], "RPBE": [0.01, 0.01, 2.9, 3.2, 3.4]}, {"step": "H2O* → OH* + H*", "times": "8", "rev-vdW-DF2": [0.59, 0.89, 3.5, 4.9, 5.8], "r²SCAN+rVV10": [0.45, 0.9, 3.4, 4.8, 5.8], "optB88-vdW": [0.66, 0.91, 3.3, 4.7, 5.7], "RPBE": [0.82, 1.0, 2.4, 3.9, 5.0], "bonds_at_the_saddle": "O–H 1.67 Å", "log10_prefactor": 12.7}, {"step": "CH* → C* + H*", "times": "4", "values": "as above"}, {"step": "OH* + C* → COH*", "times": "8", "rev-vdW-DF2": [-1.29, 0.71, 5.7, 7.0, 7.9], "r²SCAN+rVV10": [-1.1, 0.84, 4.3, 5.8, 6.9], "optB88-vdW": [-1.31, 0.71, 5.7, 7.0, 8.0], "RPBE": [-1.55, 0.61, 6.8, 7.9, 8.7], "bonds_at_the_saddle": "C–O 2.21 Å", "log10_prefactor": 13.3}, {"step": "COH* → CO* + H*", "times": "8", "rev-vdW-DF2": [-0.48, 0.95, 4.2, 5.7, 6.8], "r²SCAN+rVV10": [-0.52, 1.0, 3.7, 5.3, 6.4], "optB88-vdW": [-0.47, 0.98, 3.9, 5.5, 6.6], "RPBE": [-0.48, 1.01, 3.6, 5.2, 6.4], "bonds_at_the_saddle": "O–H 1.31 Å", "log10_prefactor": 14.1}, {"step": "CO* → CO(g)", "times": "8", "rev-vdW-DF2": [1.92, 1.92, -3.7, -0.2, 2.2], "r²SCAN+rVV10": [2.15, 2.15, -6.1, -2.2, 0.5], "optB88-vdW": [1.82, 1.82, -2.6, 0.7, 2.9], "RPBE": [1.41, 1.41, 1.8, 4.3, 6.0], "log10_prefactor": 16.7}, {"step": "2 H* → H2*, with no saddle by assumption", "times": "10", "values": "as above"}, {"step": "H2* → H2(g)", "times": "10", "values": "as above"}]}]}, "competing_reactions": {"fastest_steps_of_each_reactant_and_ligand": {"Pt(CH3)3(Cp)*": [{"step": "Pt(CH3)3(Cp)* → Pt(cyclo[CCHCHCHCH])(CH3)3* + H*", "values": "as above"}, {"step": "Pt(CH3)3(Cp)* → Pt(CH3)3* + (Cp)*", "note": "Its top isn't a converged saddle, but is held where a learned potential's was.", "rev-vdW-DF2": [-2.43, 0.56, 7.5, 8.5, 9.1], "r²SCAN+rVV10": [-2.7, 0.49, 8.2, 9.1, 9.6], "optB88-vdW": [-2.38, 0.6, 7.0, 8.1, 8.8], "RPBE": [-1.78, 0.92, 3.7, 5.3, 6.4], "log10_prefactor": 13.4}, {"step": "Pt(CH3)3(Cp)* + H* → Pt(CH3)3* + CpH*", "note": "Its top isn't a converged saddle, but is held where a learned potential's was.", "rev-vdW-DF2": [-2.26, 6.8, 8.1, 8.9], "r²SCAN+rVV10": [-2.42, 0.7, 6.6, 7.9, 8.8], "optB88-vdW": [-2.32, 0.7, 6.6, 7.9, 8.8], "RPBE": [-1.77, 0.79, 5.6, 7.0, 8.1], "log10_prefactor": 14.0}, {"step": "Pt(CH3)3(Cp)* → Pt(CH3)3Cp(g)", "rev-vdW-DF2": [1.28, 1.28, 4.8, 7.1, 8.7], "r²SCAN+rVV10": [1.66, 1.66, 0.8, 3.8, 5.8], "optB88-vdW": [1.28, 1.28, 4.8, 7.1, 8.7], "RPBE": [-0.25, 0.0, 13.0, 13.1, 13.1], "log10_prefactor": 18.4}], "H2O*": [{"step": "H2O* → H2O(g)", "rev-vdW-DF2": [0.4, 0.4, 11.0, 11.5, 11.9], "r²SCAN+rVV10": [0.54, 0.54, 9.5, 10.3, 10.8], "optB88-vdW": [0.41, 0.41, 10.9, 11.5, 11.8], "RPBE": [-0.01, 0.0, 13.0, 13.1, 13.1], "log10_prefactor": 15.1}, {"step": "H2O* + O* → 2 OH*", "rev-vdW-DF2": [0.62, 0.62, 5.1, 6.2, 7.1], "r²SCAN+rVV10": [0.6, 0.6, 5.3, 6.4, 7.2], "optB88-vdW": [0.62, 0.62, 5.0, 6.2, 7.1], "RPBE": [0.71, 0.71, 4.1, 5.4, 6.4], "bonds_at_the_saddle": "O–H 1.18 Å, H–O 1.24 Å", "log10_prefactor": 11.7}, {"step": "H2O* → OH* + H*", "values": "as above"}], "CH3*": [{"step": "CH3* → CH2* + H*", "values": "as above"}, {"step": "CH3* → CH3(g)", "rev-vdW-DF2": [2.28, 2.28, -7.2, -3.2, -0.5], "r²SCAN+rVV10": [2.24, 2.24, -6.8, -2.9, -0.2], "optB88-vdW": [2.25, 2.25, -6.9, -3.0, -0.3], "RPBE": [1.75, 1.75, -1.6, 1.4, 3.5], "log10_prefactor": 16.8}], "(Cp)*": [{"step": "(Cp)* → cyclo[CCHCHCHCH]* + H*", "rev-vdW-DF2": [0.78, 1.35, 0.6, 2.9, 4.5], "r²SCAN+rVV10": [0.66, 1.3, 1.1, 3.3, 4.9], "optB88-vdW": [0.89, 1.45, -0.5, 2.0, 3.7], "RPBE": [0.88, 1.46, -0.6, 1.9, 3.7], "bonds_at_the_saddle": "C–H 1.68 Å", "log10_prefactor": 14.7}, {"step": "(Cp)* → CHCHCHCHCH*", "rev-vdW-DF2": [0.36, 1.44, -1.4, 1.2, 3.0], "r²SCAN+rVV10": [0.25, 1.44, -1.5, 1.1, 3.0], "optB88-vdW": [0.42, 1.52, -2.2, 0.5, 2.4], "RPBE": [0.45, 1.54, -2.5, 0.3, 2.2], "bonds_at_the_saddle": "C–C 2.06 Å", "log10_prefactor": 13.8}]}, "the_precursor_alone": {"about": "One dose and purge of the precursor on the clean face at 400 °C, in rev-vdW-DF2's simulation.", "gases_given_off_less_taken_up_per_nm2": {"H2(g)": 9.4, "Pt(CH3)3Cp(g)": -2.0, "CH4(g)": 0.28}, "left_on_each_nm2": {"CCHCHC*": 3.2, "CCHCHCHC*": 0.57, "C*": 0.14}, "one_of_its_routes": "Pt(CH3)3Cp(g) → Pt(s) + CCHCHCHC* + 3/4 CCHCHC* + 19/4 H2(g)", "steps": [{"step": "Pt(CH3)3Cp(g) → Pt(CH3)3(Cp)*", "values": "as above"}, {"step": "Pt(CH3)3(Cp)* → Pt(cyclo[CCHCHCHCH])(CH3)3* + H*", "values": "as above"}, {"step": "Pt(cyclo[CCHCHCHCH])(CH3)3* → Pt(CH3)3* + cyclo[CCHCHCHCH]*", "values": "as above"}, {"step": "cyclo[CCHCHCHCH]* → CHCHCHCHC*", "values": "as above"}, {"step": "Pt(CH3)3* → Pt(CH3)2* + CH3*", "values": "as above"}, {"step": "CHCHCHCHC* → CCHCHCHC* + H*", "values": "as above"}, {"step": "Pt(CH3)2* → Pt(CH3)* + CH3*", "values": "as above"}, {"step": "Pt(CH3)* → Pt* + CH3*", "values": "as above"}, {"step": "CH3* → CH2* + H*", "times": "3", "values": "as above"}, {"step": "CH2* → CH* + H*", "times": "3", "values": "as above"}, {"step": "CH* → C* + H*", "times": "9/4", "values": "as above"}, {"step": "CH* + C* → CHC*", "times": "3/4", "values": "as above"}, {"step": "CHC* + H* → C2H2*", "times": "3/4", "values": "as above"}, {"step": "C2H2* + C* → CHCHC*", "times": "3/4", "values": "as above"}, {"step": "CHCHC* + C* → CCHCHC*", "times": "3/4", "values": "as above"}, {"step": "2 H* → H2*, with no saddle by assumption", "times": "19/4", "values": "as above"}, {"step": "H2* → H2(g)", "times": "19/4", "values": "as above"}, {"step": "Pt* → Pt(s)", "values": "as above"}]}, "by_thermodynamics": {"about": "Each reactant's most favourable overall reaction by itself or with the film, whatever its rate, among the calculated solids and this network's gases, by rev-vdW-DF2's free energy at 300 °C.", "Pt(CH3)3Cp": {"reaction": "Pt(CH3)3Cp(g) → Pt(s) + 9/2 C(s) + 7/2 CH4(g)", "electronic energy, and free energy at 200, 300 and 400 °C with each gas at 1 bar, in eV": {"rev-vdW-DF2": [-4.91, -6.23, -6.48, -6.71], "r²SCAN+rVV10": [-5.05, -6.37, -6.62, -6.85], "optB88-vdW": [-4.97, -6.28, -6.53, -6.77], "RPBE": [-4.32, -5.64, -5.89, -6.12]}, "agreement": "The functionals agree on the sign at 300 °C, where they differ by up to 0.73 eV, or 11% of its mean size."}, "H2O": "none"}, "decomposition_in_the_gas": {"method": "Single points in Gaussian bases in our DFT code, on PBE0-D3(BJ) structures, for the single steps that a search with the learned potential OrbMol-v2 found likeliest. Saddles have transition-state theory's rates, and bonds that break without one a ceiling, from rejoining at every collision. The rates are for 10 Pa of the vapour in 100 Pa of N2, and are forward ones alone, so less is lost where the products rejoin. Surfaces, chains and routes of several steps aren't counted, and can be far faster. Against 5 measured rates of silanes' and aluminium alkyls' eliminations at high pressure, the rates were off by a mean factor of 18.1 in ωB97M-V, 19.8 in PBE0-D3(BJ) and 86.0 in r²SCAN-D4. As free-energy barriers, in ωB97M-V, 8 differences between them of over 0.2 eV (0.68 on average) were 29% off, and 100% had the right sign. So ωB97M-V missed our pass mark (tenfold, with differences under 50% off and 85% right in sign). No transition metal's rate was checked, nor the slowing at low pressure. These rates aren't in the simulation.", "Pt(CH3)3Cp": {"fastest_at_400_°C": "Pt(CH3)3Cp → Pt(CH3)2Cp + CH3", "doubts": ["The total lacks Pt(CH3)3Cp → Pt(cyclo[CCHCHCHCH])(CH3)2 + CH4, which has no rate but may be faster."], "log10 of a ceiling on the calculated channels' forward rate per second at 200, 300 and 400 °C": {"ωB97M-V": [-4.9, -0.8, 2.1], "PBE0-D3(BJ)": [-4.5, -0.5, 2.4], "r²SCAN-D4": [-3.4, 0.5, 3.2], "ωB97M(2)": [-6.5, -2.1, 1.0], "CCSD(T)": [-6.0, -1.7, 1.3]}}, "H2O": {"fastest_at_400_°C": "H2O → OH + H", "log10 of a ceiling on the calculated channels' forward rate per second at 200, 300 and 400 °C": {"ωB97M-V": [-45.4, -36.0, -29.4], "PBE0-D3(BJ)": [-44.1, -35.0, -28.5], "r²SCAN-D4": [-44.1, -34.9, -28.5], "ωB97M(2)": [-45.7, -36.3, -29.6], "CCSD(T)": [-45.7, -36.3, -29.6]}}}}, "simulated_growth": {"about": "Simulated every 25 °C. Growth is the metal's atoms a nm² in the last cycle, and counts from 0.15. It's unlimited, as in chemical vapour deposition, if it's over 30 or if a dose of the precursor by itself still deposits over a quarter as much after 200 to 1,900 s of it, on the shared steps, which lack any traps or routes that this cycle's add. That deposit may then still be changing, by tenfold or more. What one reactant deposits otherwise is named at about that share, and etching is a net loss of the metal. Such rates assume an endless supply of gas. Self-limited growth needn't be saturated, since the cycle may clear the residues that stop a reactant by itself. A window is where growth is self-limited, the metal's share of the deposit is within 9 at.% of the film's, the precursor doesn't go on depositing with its residues, and no foreign solid is named. One is named only if it's favoured at the end of every dose (in unlimited growth, of the precursor's), among the elements and the incomplete set of compounds, nearly all binary, that were calculated. The face also has to hold over one atom a nm² of each of its foreign elements, even if only in whole ligands, so a solid may be favoured within a window too. Of several, the one that gains most for each of its atoms is named, though another may be more stable. All four functionals put every checked deposition from a halide, a carbonyl or RuO4 too far uphill, by about half of its enthalpy's mean size, so a lack of growth, or etching, may be false even where they agree.", "doubt": "As the precursor lands, a ligand already lets go of much of its hold on the metal, so its binding includes that, and its first barriers aren't those of the whole molecule. Whether a search finds such a form is partly chance, and can make similar precursors' binding differ by over 2 eV. The precursor's carbon has no sink in the model's main runs, so any that stays shuts the face, and limits the growth by assumption. A lack of deposition by the precursor alone, or a window's upper end, is therefore no sign that it's stable. In the other limit, if its carbon can also become graphite with no barrier, which may be too easy, the precursor alone first goes on depositing at 425 °C in rev-vdW-DF2. Only bare C atoms and chains become graphite, so any other fragments can jam the face, and delay that by over 100 K.", "rev-vdW-DF2": {"outcomes": {"50 to 375 °C": "no growth of Pt, with solid C favoured", "400 °C": "self-limited growth, with solid C favoured", "425 to 650 °C": "self-limited growth"}, "°C": [100, 150, 200, 250, 300, 350, 400], "Pt in a cycle": [0.0076, 0, 0, 0, 0, 0, 1.1], "Pt from the precursor alone, with no sink for its carbon": [0.0077, 0.011, 0.0077, 0, 0, 0, 0], "Pt from the precursor alone, if its residues can form solids, and its carbon graphite, with no barrier": [0.017, 0.027, 0.0063, 0, 0, 0.014, 0], "still_changing_in_the_last_cycle": "125 °C", "C left in broken ligands by its first dose": [4.6, 3.4, 5.6, 12, 15, 16, 16], "at_375_°C_where_the_cycles_give_no_growth": {"left_on_each_nm2": {"CCHCHC*": 4.5, "O*": 2.3}, "most_limiting_step": "None was confirmed. Making CCHCHCHC* → CHCHCHC* + C* ten times faster both ways raises the growth a few cycles later from 2.6e-05 to 4.8e-05, the most of 1 tried that pile up no residue, but that gain fades. Over the last 20 of 200 more cycles the mean growth is 7.9e-06 with that haste, and 8e-06 without. No other step was followed so long."}}, "r²SCAN+rVV10": {"outcomes": {"50 to 350 °C": "no growth of Pt, with solid C favoured", "375 to 400 °C": "self-limited growth, with solid C favoured", "425 to 650 °C": "self-limited growth"}, "°C": [100, 150, 200, 250, 300, 350, 400], "Pt in a cycle": [0, 0, 0, 0, 0, 0, 1.0], "Pt from the precursor alone, with no sink for its carbon": [0.013, 0, 0, 0, 0, 0, 0], "Pt from the precursor alone, if its residues can form solids, and its carbon graphite, with no barrier": [0.028, 0.099, 0.014, 0, 0.026, 0.011, 0], "still_changing_in_the_last_cycle": "100 °C", "C left in broken ligands by its first dose": [3.9, 4.2, 7.0, 13, 16, 16, 17], "at_350_°C_where_the_cycles_give_no_growth": {"left_on_each_nm2": {"CCHCHC*": 4.5, "O*": 3.2}, "most_limiting_step": "The face is still slowly filling with C, of which the doses remove less than they bring."}}, "optB88-vdW": {"outcomes": {"50 to 400 °C": "no growth of Pt, with solid C favoured", "425 °C": "self-limited growth, with solid C favoured", "450 to 650 °C": "self-limited growth"}, "°C": [100, 150, 200, 250, 300, 350, 400], "Pt in a cycle": [0.0079, 0, 0, 0, 0, 0, 0], "Pt from the precursor alone, with no sink for its carbon": [0.011, 0, 0, 0, 0, 0, 0.0087], "Pt from the precursor alone, if its residues can form solids, and its carbon graphite, with no barrier": [0.01, 0, 0.0058, 0.02, 0, 0, 0.0066], "C left in broken ligands by its first dose": [7.6, 4.7, 8.1, 14, 17, 16, 16], "at_400_°C_where_the_cycles_give_no_growth": {"left_on_each_nm2": {"CCHCHC*": 4.4, "O*": 2.1}, "most_limiting_step": "CHCHC* → C2H2* + C*, in the dose and purge of H2O. Its barrier on the bare face is 1.28 eV. Made ten times faster both ways, it raises the growth a few cycles later from 0.00022 to 0.00044, the most of 36 tried that pile up no residue. Over the last 20 of 200 more cycles the mean growth is 0.00056 with that haste, and 0.00015 without."}}, "RPBE": {"outcomes": {"50 to 650 °C": "no growth of Pt"}, "°C": [100, 150, 200, 250, 300, 350, 400], "Pt in a cycle": [0, 0, 0, 0, 0, 0, 0], "Pt from the precursor alone, with no sink for its carbon": [0, 0, 0, 0, 0, 0, 0], "Pt from the precursor alone, if its residues can form solids, and its carbon graphite, with no barrier": [0, 0, 0, 0, 0, 0, 0], "C left in broken ligands by its first dose": [0, 0, 0, 0, 0, 0, 0], "at_400_°C_where_the_cycles_give_no_growth": {"left_on_each_nm2": {"O*": 0.097}, "most_limiting_step": "Pt(CH3)3(Cp)* → Pt(cyclo[CCHCHCHCH])(CH3)3* + H*, in the dose and purge of Pt(CH3)3Cp. Its barrier on the bare face is 0.57 eV. Made ten times faster both ways, it raises the growth a few cycles later from 2.1e-06 to 2.1e-05, the most of 31 tried that pile up no residue. Over the last 20 of 200 more cycles the mean growth is 2.1e-05 with that haste, and 2.1e-06 without."}}, "rev-vdW-DF2, if every adsorbate crowds every other": {"50 to 475 °C": "no growth of Pt, with solid C favoured", "500 to 650 °C": "self-limited growth, with solid C favoured"}}, "one_simulated_cycle": {"about": "Cycle 11 of rev-vdW-DF2's simulation at 400 °C, on each nm². Only the largest amounts are given.", "doses": [{"dose": "Pt(CH3)3Cp", "gases_given_off_less_taken_up": {"H2(g)": 4.9, "Pt(CH3)3Cp(g)": -1.1, "CH4(g)": 0.019}, "left_after_its_purge": {"CCHCHC*": 3.8, "CCHCHCHC*": 0.39, "C*": 0.11}}, {"dose": "H2O", "gases_given_off_less_taken_up": {"H2(g)": 14, "H2O(g)": -11, "CO(g)": 6.1, "CO2(g)": 2.5}, "left_after_its_purge": {"CCHCHC*": 1.8, "C*": 1.5}}]}, "simulated_window_up_to_400_°C": {"rev-vdW-DF2": "none", "r²SCAN+rVV10": "none", "optB88-vdW": "none", "RPBE": "none", "agreement": "No functional has one.", "rev-vdW-DF2, if every adsorbate crowds every other": "none", "rev-vdW-DF2, if the steps whose tops weren't found have no barrier": "none", "self-limited growth, without the window's other conditions": {"rev-vdW-DF2": "400 °C", "r²SCAN+rVV10": "375 to 400 °C", "optB88-vdW": "none", "RPBE": "none"}}}